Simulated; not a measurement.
{"step": "Rh(acac)(cod)* + O* → Rh(acac)* + cyclo[CH(O)CH2CH2CHCHCH2CH2CH]*", "abbreviations": {"acac": "acetylacetonate, C5H7O2", "cod": "1,5-cyclooctadiene, C8H12"}, "face": "Rh(111)", "about": "Part of a network of reactions for the thermal atomic layer deposition of Rh on itself. The slab was cut from the crystal at rev-vdW-DF2's lattice (a = 3.811 Å), and is 6.6 Å thick, with its lowest 50% of atoms held. In rev-vdW-DF2's tests of this slab with Cl, CO and an adatom, a finer k-mesh than the energies' moved an energy of adsorption by up to 0.01 eV (0.6%), a wider cell (where the site was the same) by 0.04 eV (2.1%), and more held layers by 0.06 eV (3.0%), where the percentages are of those energies' mean size. The clean slab has no moment in rev-vdW-DF2, but r²SCAN+rVV10 has a magnetic state that is 3 meV an atom lower, which isn't used.", "method": "Plane-wave PAW DFT in our DFT code. rev-vdW-DF2 made the structures and vibrations, from starts that learned potentials proposed, and r²SCAN+rVV10, optB88-vdW and RPBE are single points on those structures. optB88-vdW is close kin to rev-vdW-DF2, so their agreement shows little, and RPBE has no dispersion, so it binds large fragments too weakly. A star marks what is adsorbed. Each fragment is alone in its cell on a clean face, where a film that grows is crowded and rough. Energies are electronic, with no zero-point energy unless they say so. The slab is Rh100, with its lowest 50 atoms held, in a cell of 1.57 nm² by 25 Å, with a dipole correction. Its k-mesh is 2×2 shifted for structures and 3×3 for energies, which are extrapolated from a Gaussian smearing of 0.2 eV. Each energy had a search for lower electronic states. rev-vdW-DF2's also tested for a magnet, and the other methods have spin only where it found one. Wavenumbers are with the slab held still, so by the reduced mass the stretch of a bond to one of its atoms is too low, by up to about half where that atom is much the lighter. Reactants and products are each at their lowest found, and apart, from runs that aren't among those timed here. For a metal complex that any cycle doses, a whole silane, H2, O2, O3 and N2O, that is only among the forms in which it lands from the gas. Atoms count as bonded within 1.22 times the sum of their covalent radii plus 0.1 Å, and hollows of different stacking aren't told apart.", "search": "The learned potential PET-MAD began 64 scans, and refined the lowest, which it also tried at 24 other places. Another learned potential climbed from 32 copies of the lowest tops. DFT tried 1 of the lowest paths, and a lower one may exist. Moves between sites and conformers are taken to be faster than the step. One calculator jumped between all these structures, which is the likely cause of any warning on its trajectory's energy.", "known_errors": ["Against 15 barriers of small molecules on Ru, Rh, Ir and NiAl, derived from measurements (three are those of functionals that match molecular beams, one of them RPBE), the mean absolute error was 0.41 eV (46% of the mean size) in rev-vdW-DF2, 0.50 (55%) in r²SCAN+rVV10, 0.35 (39%) in optB88-vdW and 0.16 (18%) in RPBE. On average rev-vdW-DF2 put the 7 from the gas 0.56 eV (77%) too low, the 5 splittings on the surface 0.29 eV (31%) too low and the 3 recombinations 0.28 eV (22%) too high. In rev-vdW-DF2, 29 differences between them of over 0.2 eV (0.87 on average) were 58% off, and 86% had the right sign. So rev-vdW-DF2 missed our pass mark (0.2 eV and 25%, with differences under 50% off and 85% right in sign). RPBE met it. Trends between faces are barely tested. No measured case had a halogen, a precursor or a large ligand, or was on Mo or a silicide.", "In all 26 whole reactions that were checked against tabulated enthalpies (of metal halides, carbonyls and RuO₄), all four methods put the way from the gaseous precursor to the film too far uphill, by a mean 1.6 to 1.9 eV a molecule (47% to 57% of the mean size). Their spread doesn't show this error, and how it's shared among the steps is unknown.", "A random 162 steps were searched again on PET-MAD alone, about three times as hard and from another seed. In rev-vdW-DF2 its top was over 0.1 eV lower (about 14% of a typical barrier) in 24, and that much higher in 11. Only 10 of the lower ones were converged saddles that lead to the products, and those were at most 0.5 eV lower.", "As a test of the program alone, VASP made r²SCAN+rVV10 single points on the same structures for 1099 steps of smaller fragments without spin. Its barriers differed from our DFT code's by a mean 0.004 eV (0.6% of their mean size), and by at most 0.03."], "outcome": "On the lowest proposed path DFT couldn't converge this step's saddle, so the barrier is only an estimate, which may be too high or too low. The top is no stationary point: DFT relaxed it with its reacting coordinates held where PET-MAD's path was highest, and with springs on any other bond within the adsorbate that was about to part. ", "reaction_energy_eV": {"rev-vdW-DF2": 1.38, "r²SCAN+rVV10": 1.48, "optB88-vdW": 1.36, "RPBE": 1.33, "range": "0.15 eV, 11% of their mean size (0.12 eV without RPBE)", "signs": "agree"}, "in_rev-vdW-DF2": {"apart": {"Rh(acac)(cod)*": "Rh to 2 Rh; C to 1 Rh (×3); O to 1 Rh (×2)", "O*": "O to 3 Rh", "Rh(acac)*": "Rh to 3 Rh; C to 1 Rh", "cyclo[CH(O)CH2CH2CHCHCH2CH2CH]*": "O to 2 Rh; C to 1 Rh (×3)"}, "at_the_top": {"bonds_to_the_slab_Å": {"Rh1–Rh(s)": [2.55, 2.86, 2.95], "C6–Rh(s)": [2.22], "O7–Rh(s)": [2.17], "C8–Rh(s)": [2.17], "C18–Rh(s)": [2.14], "O36–Rh(s)": [2.02, 2.03]}, "own_bonds_Å": {"C2–C6": 1.51, "Rh1–O7": 2.09, "C6–O7": 1.34, "C6–C8": 1.48, "C8–C10": 1.46, "C10–C11": 1.51, "Rh1–O15": 2.21, "C10–O15": 1.26, "Rh1–C16": 2.23, "Rh1–H17": 1.79, "C16–H17": 1.17, "C16–C18": 1.47, "C18–C20": 1.53, "C20–C23": 1.52, "Rh1–C26": 2.13, "C23–C26": 1.51, "Rh1–C28": 2.18, "C26–C28": 1.41, "C28–C30": 1.52, "C16–C33": 1.5, "C30–C33": 1.55}, "bader_charge_e": -0.62, "bader_charges_e": {"Rh1": 0.58, "C2": 0.02, "C6": 0.56, "O7": -1.0, "C8": -0.11, "C10": 0.83, "C11": 0.01, "O15": -1.09, "C16": -0.04, "C18": -0.1, "C20": 0.04, "C23": 0.04, "C26": -0.07, "C28": -0.09, "C30": 0.05, "C33": 0.06, "O36": -0.73}, "work_function_eV": {"clean": 5.42, "with_it": 4.15}, "d_band_centre_of_the_bonded_atoms_when_clean_eV": -1.77, "largest_move_of_a_slab_atom_Å": 0.23, "wavenumbers_cm-1": "409i 58 61 70 92 102 114 122 134 146 150 162 169 182 192 211 223 235 256 258 274 287 313 321 325 353 376 387 434 450 461 470 485 540 553 586 614 642 660 755 791 795 801 824 841 850 863 899 916 940 961 965 983 986 988 990 994 1016 1022 1093 1117 1132 1148 1165 1170 1177 1192 1204 1235 1250 1264 1284 1304 1318 1332 1333 1339 1359 1370 1389 1399 1400 1408 1411 1418 1422 1443 1455 1494 2115 2658 2794 2884 2898 2898 2917 2926 2939 2947 2967 2985 2989 2994 2999 3005 3006 3034 3037"}}, "notes": ["Rh(acac)(cod)* is taken as it lands from the gas, with no full bond from its Rh to the slab. A form with one may be much lower, and may be the one in which it lands on another face.", "Whatever has over nine atoms other than H is in a wider cell than the rest. Each energy is taken against its own cell's clean slab."], "run_times": ["a search for a fragment's poses with the learned potential PET-MAD (135 atoms): 2,110 s on 16 vCPUs (AMD EPYC).", "a search for a step's saddles with the learned potential PET-MAD (136 atoms): 7,546 s on 16 vCPUs (Intel Xeon).", "rev-vdW-DF2 search for a saddle and its ends in our DFT code, with the learned potential PET-MAD choosing the steps (136 atoms): 9,398 s on 16 vCPUs (Intel Xeon).", "rev-vdW-DF2 relaxation of a slab in our DFT code (100 atoms): 59 s on 16 vCPUs (AMD EPYC).", "rev-vdW-DF2 single point on a slab in our DFT code, with a search for lower electronic states, 3 runs (100 to 136 atoms): 37 to 923 s each on 16 vCPUs (AMD EPYC).", "r²SCAN+rVV10 single point on a slab in our DFT code, with a search for lower electronic states, 2 runs (100 to 136 atoms): 352 to 458 s each on 16 vCPUs (AMD EPYC).", "optB88-vdW single point on a slab in our DFT code, with a search for lower electronic states, 2 runs (100 to 136 atoms): 75 to 127 s each on 16 vCPUs (AMD EPYC).", "RPBE single point on a slab in our DFT code, with a search for lower electronic states, 2 runs (100 to 136 atoms): 57 to 186 s each on 16 vCPUs (AMD EPYC, Intel Xeon).", "searches for saddles and their ends with a learned potential, and not DFT (136 atoms): 9 s on one shared H100.", "rev-vdW-DF2 force constants of an adsorbate by finite differences in our DFT code, 6 runs (136 atoms): 1,317 to 4,425 s each on 16 vCPUs (AMD EPYC, Intel Xeon)."]}